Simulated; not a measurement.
{"step": "Ru(cymene)(chd)* + O* → Ru(cyclo[C(CH(CH3)2)CHCHC(CH2)CHCH])(chd)* + OH*", "abbreviations": {"cymene": "p-cymene, C10H14", "chd": "1,3-cyclohexadiene, C6H8"}, "face": "Ru(0001)", "about": "Part of a network of reactions for the thermal atomic layer deposition of Ru on itself. The slab was cut from the crystal at rev-vdW-DF2's lattice (a = 2.711, c = 4.276 Å), and is 6.4 Å thick, with its lowest 50% of atoms held. In rev-vdW-DF2's tests of this slab with Cl, CO and an adatom, a finer k-mesh than the energies' moved an energy of adsorption by up to 0.01 eV (0.5%), a wider cell (where the site was the same) by 0.01 eV (0.6%), and more held layers by 0.07 eV (3.3%), where the percentages are of those energies' mean size.", "method": "Plane-wave PAW DFT in our DFT code. rev-vdW-DF2 made the structures and vibrations, from starts that learned potentials proposed, and r²SCAN+rVV10, optB88-vdW and RPBE are single points on those structures. optB88-vdW is close kin to rev-vdW-DF2, so their agreement shows little, and RPBE has no dispersion, so it binds large fragments too weakly. A star marks what is adsorbed. Each fragment is alone in its cell on a clean face, where a film that grows is crowded and rough. Energies are electronic, with no zero-point energy unless they say so. The slab is Ru100, with its lowest 50 atoms held, in a cell of 1.59 nm² by 27.5 Å, with a dipole correction. Its k-mesh is 2×2 shifted for structures and 3×3 shifted for energies, which are extrapolated from a Gaussian smearing of 0.2 eV. Each energy had a search for lower electronic states. rev-vdW-DF2's also tested for a magnet, and the other methods have spin only where it found one. Wavenumbers are with the slab held still, so by the reduced mass the stretch of a bond to one of its atoms is too low, by up to about half where that atom is much the lighter. Reactants and products are each at their lowest found, and apart, from runs that aren't among those timed here. For a metal complex that any cycle doses, a whole silane, H2, O2, O3 and N2O, that is only among the forms in which it lands from the gas. Atoms count as bonded within 1.22 times the sum of their covalent radii plus 0.1 Å, and hollows of different stacking aren't told apart.", "search": "The learned potential PET-MAD began 18 scans and 40 guesses with the bonds half made, and refined the lowest, which it also tried at 24 other places. Another learned potential climbed from 32 copies of the lowest tops. DFT tried 4 of the lowest paths, and a lower one may exist. Moves between sites and conformers are taken to be faster than the step. One calculator jumped between all these structures, which is the likely cause of any warning on its trajectory's energy.", "known_errors": ["Against 15 barriers of small molecules on Ru, Rh, Ir and NiAl, derived from measurements (three are those of functionals that match molecular beams, one of them RPBE), the mean absolute error was 0.41 eV (46% of the mean size) in rev-vdW-DF2, 0.50 (55%) in r²SCAN+rVV10, 0.35 (39%) in optB88-vdW and 0.16 (18%) in RPBE. On average rev-vdW-DF2 put the 7 from the gas 0.56 eV (77%) too low, the 5 splittings on the surface 0.29 eV (31%) too low and the 3 recombinations 0.28 eV (22%) too high. In rev-vdW-DF2, 29 differences between them of over 0.2 eV (0.87 on average) were 58% off, and 86% had the right sign. So rev-vdW-DF2 missed our pass mark (0.2 eV and 25%, with differences under 50% off and 85% right in sign). RPBE met it. Trends between faces are barely tested. No measured case had a halogen, a precursor or a large ligand, or was on Mo or a silicide.", "In all 26 whole reactions that were checked against tabulated enthalpies (of metal halides, carbonyls and RuO₄), all four methods put the way from the gaseous precursor to the film too far uphill, by a mean 1.6 to 1.9 eV a molecule (47% to 57% of the mean size). Their spread doesn't show this error, and how it's shared among the steps is unknown.", "A random 162 steps were searched again on PET-MAD alone, about three times as hard and from another seed. In rev-vdW-DF2 its top was over 0.1 eV lower (about 14% of a typical barrier) in 24, and that much higher in 11. Only 10 of the lower ones were converged saddles that lead to the products, and those were at most 0.5 eV lower.", "As a test of the program alone, VASP made r²SCAN+rVV10 single points on the same structures for 1099 steps of smaller fragments without spin. Its barriers differed from our DFT code's by a mean 0.004 eV (0.6% of their mean size), and by at most 0.03."], "outcome": "The top is a saddle that was converged on DFT's forces, with a negative curvature along its mode. DFT relaxations from its two sides gave the structures before and after it. Those could stop at 0.05 eV/Å, so either may be a shelf and no true minimum.", "top_above_the_reactants_eV": {"rev-vdW-DF2": 1.37, "r²SCAN+rVV10": 1.52, "optB88-vdW": 1.44, "RPBE": 1.41, "range": "0.15 eV, 10% of their mean size (0.15 eV without RPBE)"}, "reaction_energy_eV": {"rev-vdW-DF2": -2.09, "r²SCAN+rVV10": -2.34, "optB88-vdW": -1.92, "RPBE": -1.08, "range": "1.26 eV, 68% of their mean size (0.42 eV without RPBE)", "signs": "agree"}, "rates": {"about": "By transition-state theory, at kT/h over the highest in free energy of the top and the two sides, with no tunnelling, diffusion or count of equivalent paths. Where two fragments meet, a constant is per site, and is to be multiplied by both coverages. The adsorbate's atoms vibrate harmonically on a rigid slab, with imaginary modes and those under 50 cm⁻¹ raised to that, which understates the entropy of what is loosely bound.", "°C": [200, 300, 400], "forward": {"rev-vdW-DF2_zero_point_change_to_the_top_eV": -0.15, "rev-vdW-DF2_prefactor_over_the_top_at_300_°C_per_s": "5.7e+12", "log10_rate_constant_per_s": {"rev-vdW-DF2": [-0.4, 2.0, 3.6], "r²SCAN+rVV10": [-1.9, 0.7, 2.5], "optB88-vdW": [-1.1, 1.4, 3.1], "RPBE": [-0.8, 1.6, 3.3], "range": [1.5, 1.3, 1.1], "range_without_RPBE": [1.5, 1.3, 1.1]}}, "backward": {"rev-vdW-DF2_zero_point_change_to_the_top_eV": -0.04, "rev-vdW-DF2_prefactor_over_the_top_at_300_°C_per_s": "2.5e+13", "log10_rate_constant_per_s": {"rev-vdW-DF2": [-23.1, -16.7, -12.2], "r²SCAN+rVV10": [-27.3, -20.2, -15.2], "optB88-vdW": [-22.0, -15.8, -11.4], "RPBE": [-12.8, -8.2, -5.0], "range": [14.5, 12.0, 10.2], "range_without_RPBE": [5.3, 4.4, 3.8]}}}, "in_rev-vdW-DF2": {"apart": {"Ru(cymene)(chd)*": "C to 1 Ru (×3); H to 1 Ru", "O*": "O to 3 Ru", "Ru(cyclo[C(CH(CH3)2)CHCHC(CH2)CHCH])(chd)*": "Ru to 4 Ru; C to 1 Ru (×7); H to 1 Ru; C to 2 Ru", "OH*": "O to 3 Ru"}, "along_the_path": {"before": {"eV_against_the_top_on_the_structures_mesh": -0.87, "parting_C2–H5_Å": 1.15, "forming_H5–O40_Å": 2.78, "bonded": "H to 1 Ru (×2); C to 1 Ru (×4); O to 3 Ru"}, "top": {"eV_against_the_top_on_the_structures_mesh": 0.0, "parting_C2–H5_Å": 1.42, "forming_H5–O40_Å": 1.4, "bonded": "C to 1 Ru (×5); H to 1 Ru; O to 2 Ru"}, "after": {"eV_against_the_top_on_the_structures_mesh": -1.11, "parting_C2–H5_Å": 3.44, "forming_H5–O40_Å": 0.97, "bonded": "C to 1 Ru (×5); O to 3 Ru"}}, "at_the_top": {"bonds_to_the_slab_Å": {"C2–Ru(s)": [2.32], "H5–Ru(s)": [1.91], "C7–Ru(s)": [2.23], "C9–Ru(s)": [2.52], "C11–Ru(s)": [2.39], "C24–Ru(s)": [2.26], "O40–Ru(s)": [2.02, 2.02]}, "own_bonds_Å": {"Ru1–C6": 2.3, "C2–C6": 1.48, "Ru1–C7": 2.28, "C6–C7": 1.47, "Ru1–C9": 2.27, "C7–C9": 1.48, "Ru1–C11": 2.33, "C9–C11": 1.46, "C11–C12": 1.54, "C12–C14": 1.53, "C12–C18": 1.53, "Ru1–C22": 2.21, "C11–C22": 1.45, "Ru1–C24": 2.27, "C6–C24": 1.47, "C22–C24": 1.46, "Ru1–C26": 2.13, "Ru1–C28": 2.14, "C26–C28": 1.43, "Ru1–C30": 2.16, "C28–C30": 1.43, "C30–C32": 1.52, "C32–C35": 1.54, "Ru1–C38": 2.14, "C26–C38": 1.44, "C35–C38": 1.52}, "bader_charge_e": -0.85, "bader_charges_e": {"Ru1": 0.63, "C2": -0.19, "C6": -0.1, "C7": -0.19, "C9": -0.17, "C11": -0.12, "C12": 0.07, "C14": 0.02, "C18": 0.02, "C22": -0.12, "C24": -0.19, "C26": -0.1, "C28": -0.1, "C30": -0.11, "C32": 0.06, "C35": 0.06, "C38": -0.1, "O40": -0.9}, "work_function_eV": {"clean": 5.29, "with_it": 4.08}, "d_band_centre_of_the_bonded_atoms_when_clean_eV": -1.46, "largest_move_of_a_slab_atom_Å": 0.09, "wavenumbers_cm-1": "1394i 37 45 55 66 74 92 98 100 125 138 141 167 178 183 214 227 257 271 298 305 314 332 355 374 387 404 420 422 430 447 458 498 515 542 547 557 575 598 610 650 721 757 782 789 813 832 838 842 845 862 863 875 890 909 916 924 931 947 983 987 996 1006 1008 1053 1057 1091 1098 1100 1126 1134 1146 1163 1170 1183 1220 1226 1241 1243 1268 1285 1299 1312 1341 1343 1358 1361 1377 1384 1388 1410 1412 1417 1421 1434 1437 1440 1451 1459 2490 2898 2907 2911 2938 2940 2949 2968 2983 3002 3006 3018 3019 3024 3025 3040 3046 3056 3064 3066 3079", "structure_Å": "Ru1 0.00 0.00 4.05; C2 -0.27 -2.82 2.36; H3 0.54 -3.21 2.99; H4 -1.25 -3.07 2.80; H5 -0.18 -4.04 1.64; C6 -0.12 -1.36 2.20; C7 -1.28 -0.45 2.21; H8 -2.25 -0.85 2.52; C9 -1.06 1.01 2.31; H10 -1.95 1.61 2.53; C11 0.26 1.63 2.41; C12 0.47 3.08 2.87; H13 0.64 3.72 1.95; C14 1.72 3.28 3.72; H15 1.77 4.34 4.03; H16 2.64 3.08 3.15; H17 1.71 2.65 4.62; C18 -0.77 3.70 3.51; H19 -1.06 3.16 4.42; H20 -1.64 3.70 2.82; H21 -0.57 4.74 3.77; C22 1.37 0.69 2.46; H23 2.39 1.06 2.63; C24 1.21 -0.75 2.28; H25 2.05 -1.39 2.53; C26 0.98 -0.29 5.92; H27 2.06 -0.17 6.02; C28 0.09 0.82 6.03; H29 0.46 1.83 6.21; C30 -1.28 0.53 5.71; H31 -1.95 1.39 5.59; C32 -1.95 -0.73 6.21; H33 -2.31 -0.57 7.24; H34 -2.84 -0.93 5.60; C35 -0.98 -1.93 6.15; H36 -1.41 -2.75 5.56; H37 -0.79 -2.34 7.16; C38 0.34 -1.51 5.53; H39 1.01 -2.34 5.24; O40 -0.16 -5.44 1.55; Ru(s) -0.17 -2.99 0.04; Ru(s) -1.53 -0.64 0.00; Ru(s) -0.17 1.71 0.06; Ru(s) 1.25 -0.66 0.02; Ru(s) -1.53 -5.40 0.06; Ru(s) 1.21 -5.39 0.06"}}, "notes": ["Ru(cymene)(chd)* is taken as it lands from the gas, with no full bond from its Ru to the slab. A form with one may be much lower, and may be the one in which it lands on another face.", "Whatever has over nine atoms other than H is in a wider cell than the rest. Each energy is taken against its own cell's clean slab."], "doubts": ["Some of these results are doubtful; see the notes after them."], "notes_on_the_results": {"doubts": ["Ru(cyclo[C(CH(CH3)2)CHCHC(CH2)CHCH])(chd)* has a ring that lies on the slab, and holds its Ru by only one carbon, so it's well on the way to splitting."]}, "run_times": ["a search for a fragment's poses with the learned potential PET-MAD (139 atoms): 688 s on 16 vCPUs (AMD EPYC).", "a search for a step's saddles with the learned potential PET-MAD (140 atoms): 1,852 s on 16 vCPUs (AMD EPYC).", "rev-vdW-DF2 search for a saddle and its ends in our DFT code, with the learned potential PET-MAD choosing the steps, 2 runs (140 atoms): 1,642 to 3,132 s each on 16 vCPUs (AMD EPYC).", "rev-vdW-DF2 relaxation of a slab in our DFT code (100 atoms): 82 s on 16 vCPUs (AMD EPYC).", "rev-vdW-DF2 single point on a slab in our DFT code, with a search for lower electronic states, 3 runs (100 to 140 atoms): 43 to 1,294 s each on 16 vCPUs (AMD EPYC).", "r²SCAN+rVV10 single point on a slab in our DFT code, with a search for lower electronic states, 2 runs (100 to 140 atoms): 330 to 531 s each on 16 vCPUs (AMD EPYC).", "optB88-vdW single point on a slab in our DFT code, with a search for lower electronic states, 2 runs (100 to 140 atoms): 94 to 206 s each on 16 vCPUs (AMD EPYC).", "RPBE single point on a slab in our DFT code, with a search for lower electronic states, 2 runs (100 to 140 atoms): 73 to 143 s each on 16 vCPUs (AMD EPYC).", "searches for saddles and their ends with a learned potential, and not DFT (140 atoms): 25 s on one shared H100.", "rev-vdW-DF2 force constants of an adsorbate by finite differences in our DFT code, 7 runs (140 atoms): 1,622 to 2,860 s each on 16 vCPUs (AMD EPYC)."]}